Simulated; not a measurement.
{"defect": "a vacancy of Ge", "place": "7.0 Å into the Ge from interface 2, Ge(110) under GeO₂", "stack": "GeO₂ on Ge(110)", "series": ["the Ge vacancy in a stack of GeO₂ on Ge(110), by its depth at interface 2, Ge(110) under GeO₂"], "model": "The clean cell has 202 atoms and is 11.4 × 12.0 Å in the plane. It repeats 16 Å of Ge and 12 Å of amorphous GeO₂, with no vacuum. In the plane the Ge has r²SCAN's lattice constant (a = 5.677 Å). The film is one small, fully bonded network of about 3.7 g/cm³, which stands in for the glass. The channel's atoms with one, two and three bonds to O number 10, 0 and 1 at interface 1, and 10, 0 and 1 at interface 2. The cell is one of 48 networks that were annealed by switching bonds under a model of springs, with four H atoms on chosen sorts of site. The learned potential PET-MAD relaxed the lowest, and r²SCAN chose among eight for a low energy, a clean gap, a small field in the channel and a usual density. The cell was aged until 47 anneals and pushes with PET-MAD proposed nothing that r²SCAN put 0.01 eV lower. r²SCAN then relaxed its atoms and its period. A real interface has many local structures, and this is only one.", "method": "Plane-wave PAW DFT in our DFT code, with waves that fade out about a cutoff of 510 eV and end at 561, the one k-point (¼, ¼, ¼) and 0.01 eV of Gaussian smearing. The meta-GGA r²SCAN and the screened hybrid HSE06 each relaxed all the atoms, at a fixed lattice. The learned potential PET-MAD, which knows no charge, relaxed 62 starts near this site and proposed 16 forms. Rough neutral single points, and then the relaxed states' orbitals, suggested which charges could be stable with the Fermi level between about -0.2 and 1.1 eV on HSE06's scale below. No charge past ±4 was tried, nor past ±2 in a cell that differs from the clean one only by an O atom or an added H. r²SCAN relaxed the likeliest forms, and some that were built by rule, with the charge +4, +3, +2, +1, 0, −1, −2, −3 or −4. In each charge that it held, it also relaxed any new form among the lowest two that another learned potential found from those forms and 32 or more distortions. That search had two rounds, whose starts and forms are counted together, repeats included. The second had more and other distortions, and handed up to twice as many forms to r²SCAN. HSE06 relaxed the lowest of them and further starts, with the charge +2, +1, 0, −1, −2, −3 or −4. Each charge's lowest state was then solved again, in every functional, with a free spin and a search for lower electronic states. A charge counts only if it stays at the defect. Its periodic images are removed by this study's own solution of Komsa and Pasquarello's model, with a Gaussian charge and a fitted dipole between layers of calculated permittivity, lined up at the far atoms. As a check, HSE06 relaxed each state again in a cell of twice the area, without that search. A layer's band edges are calculated apart, in the same functional on a k-mesh, and lined up by the potential at its inner atoms. They are the bulk material's, and lack a thin layer's confinement, though a monolayer's are those of the lone sheet. A crystal's have r²SCAN's shift from spin–orbit coupling, which nothing else has, and a glass's lie in the tails of its bands. No energy has vibrations or temperature.", "known_errors": "Against 10 measured levels of dangling bonds at Si and SiC under SiO₂, HSE06 was 0.58 eV off on average (28% of the gap). That failed our check, as it did no better between like cases than predicting no change. On Si its +1/0 levels were on average 0.31 eV too low (28%), and its 0/−1 levels 0.13 eV too high (12%). On SiC those of a C adatom over a second-layer C, which may not be the measured centre, were 2.01 eV too high (62%). Against 46 measured levels of main-group defects in bulk crystals, placed in the middle of such stacks' channels, HSE06 gave a value for 43, and was 0.13 eV off on average (7% of the gap). That missed our marks, but beat predicting no change between like cases. Against 24 measured levels of transition metals placed likewise, HSE06 was 0.18 eV off on average (13% of the gap). That passed our check. Against 9 measured levels in insulators, which are less surely assigned, HSE06 gave a value for 7, and was 0.54 eV off on average (8% of the insulator's calculated gap), mostly too low. That missed our marks, but beat predicting no change between like cases. Against 36 measured valence offsets at insulators, HSE06 was 0.73 eV off on average (36% of their size), mostly too low. That missed our marks, but beat predicting no change between like cases. HSE06's isotropic hyperfine couplings were a median of 22% from 9 measured ones. That missed our marks, but beat predicting no change between like cases. This stack's HSE06 barrier for holes from Ge into amorphous GeO₂, as a mean over its interfaces, is 0.70 eV (17%) under the median of 3 laboratories' measurements, which span 0.9 eV. A 4×4 k-mesh moved r²SCAN's formation energies of seven defects by up to 0.03 eV (about 1%) in a stack on Si that is 12 Å wide, and a Si vacancy's by 0.18 eV (about 5%) in one of 11 Å. The search for forms had one round unless the method says two, and it can miss a lower one, above all in a glass. After one round, a harder search put some charge over 0.1 eV lower in r²SCAN in 18 of 70 random defects, by 0.55 eV on average (19% of those formation energies) and up to 1.3. After two, a third round did so in 8 of 50 others, by 0.47 eV on average (23% of those formation energies) and up to 1.0. A state with fewer than two unpaired electrons had our DFT code's light search for lower electronic states, and its standard one lowered none of 180 such states. In 139 defects, VASP's r²SCAN levels on the same structures differed by 0.02 eV on average (0.8% of the first layer's HSE06 gap).", "notes": ["At a level outside the gap of Ge, one of the two charges would in time give its carrier to those bands. It stays at the defect here, since this thin cell's gap is wider or its own atoms hold it."], "conventions": "Edges, levels and orbitals count from each functional's own valence edge of Ge, where that layer comes nearest to the defect. A formation energy has the Fermi level there, and exchanges atoms with Ge. A solid element has its r²SCAN structure, a dense k-mesh, and no spin unless it's Cr, Mn, Fe, Co or Ni. Atoms keep their numbers in the clean stack. The near atoms' places count from the defect's centre, with z across the layers. Each is at its periodic image nearest that, so a bond may cross the cell's edge. An IAO charge is an atom's charge in our DFT code's intrinsic atomic orbitals. A distortion includes any shift of whole layers against each other, which so small a cell can exaggerate.", "the_site_in_the_clean_stack_in_HSE06": {"atoms": [{"atom": "Ge48", "bonds_angstrom": ["Ge 2.442", "Ge 2.453", "Ge 2.454", "Ge 2.455"], "bond_angles_degrees": [106.9, 107.2, 109.2, 109.5, 111.9, 112.0], "iao_charge": 0.0}], "distances_between_its_neighbours_angstrom": [3.93, 3.94, 4.0, 4.0, 4.07, 4.07]}, "band_edges_eV": {"HSE06": {"Ge": {"valence": 0.0, "conduction": 0.67}, "amorphous GeO₂": {"valence": -3.4, "conduction": 1.78}}, "HISS": {"Ge": {"valence": 0.0, "conduction": 0.93}, "amorphous GeO₂": {"valence": -3.92, "conduction": 2.36}}, "TASK": {"Ge": {"valence": 0.0, "conduction": 0.73}, "amorphous GeO₂": {"valence": -2.99, "conduction": 2.24}}, "r²SCAN": {"Ge": {"valence": 0.0, "conduction": 0.26}, "amorphous GeO₂": {"valence": -2.74, "conduction": 1.2}}, "G₀W₀ from HSE06, in the bulk crystal, on HSE06's scale, with no like correction to the defect's levels": {"known_error": "G₀W₀'s edges aren't shown to be better than the hybrids'.", "Ge": {"valence": -0.51, "conduction": 0.27}}}, "lowest held charges as the Fermi level rises through the gap of Ge": {"HSE06": ["0", "−1", "−2", "−3"], "HISS": ["0", "−1", "−2", "−3"], "TASK": ["−1", "−2", "−3"], "r²SCAN": ["−1", "−2"]}, "charge_transition_levels": [{"charges": "+1/0", "eV": {"HSE06": -0.34, "HISS": -0.09, "TASK": -0.41, "r²SCAN": -0.44}, "against Ge": {"under the valence edge": ["HSE06", "HISS", "TASK", "r²SCAN"]}, "in_HSE06": {"both_charges_can_be_the_lowest": true, "from the edges of Ge, eV": {"over_valence": -0.34, "under_conduction": 1.0}, "from the edges of amorphous GeO₂, eV": {"over_valence": 3.07, "under_conduction": 2.12}, "at the fixed atoms of charge +1": {"vertical_level_eV": -0.13, "relaxation_energy_eV": 0.2}, "at the fixed atoms of charge 0": {"vertical_level_eV": -0.55, "relaxation_energy_eV": 0.22}, "eV in a cell of twice the area": -0.33}}, {"charges": "0/−1", "eV": {"HSE06": 0.01, "HISS": 0.12, "TASK": -0.11, "r²SCAN": -0.14}, "against Ge": {"in the gap": ["HSE06", "HISS"], "under the valence edge": ["TASK", "r²SCAN"]}, "in_HSE06": {"both_charges_can_be_the_lowest": true, "from the edges of Ge, eV": {"over_valence": 0.01, "under_conduction": 0.66}, "from the edges of amorphous GeO₂, eV": {"over_valence": 3.41, "under_conduction": 1.77}, "at the fixed atoms of charge 0": {"vertical_level_eV": 0.17, "relaxation_energy_eV": 0.16}, "at the fixed atoms of charge −1": {"vertical_level_eV": -0.2, "relaxation_energy_eV": 0.21}, "eV in a cell of twice the area": 0.0}}, {"charges": "−1/−2", "eV": {"HSE06": 0.18, "HISS": 0.47, "TASK": 0.16, "r²SCAN": 0.01}, "against Ge": {"in the gap": ["HSE06", "HISS", "TASK", "r²SCAN"]}, "in_HSE06": {"both_charges_can_be_the_lowest": true, "mass_weighted_distortion_angstrom_root_u": 4.3, "from the edges of Ge, eV": {"over_valence": 0.18, "under_conduction": 0.48}, "from the edges of amorphous GeO₂, eV": {"over_valence": 3.59, "under_conduction": 1.6}, "at the fixed atoms of charge −1": {"vertical_level_eV": 0.41, "relaxation_energy_eV": 0.23}, "at the fixed atoms of charge −2": {"vertical_level_eV": 0.01, "relaxation_energy_eV": 0.17}, "eV in a cell of twice the area": 0.2}}, {"charges": "−2/−3", "eV": {"HSE06": 0.58, "HISS": 0.79, "TASK": 0.53, "r²SCAN": 0.38}, "against Ge": {"in the gap": ["HSE06", "HISS", "TASK"], "over the conduction edge": ["r²SCAN"]}, "in_HSE06": {"both_charges_can_be_the_lowest": true, "from the edges of Ge, eV": {"over_valence": 0.58, "under_conduction": 0.08}, "from the edges of amorphous GeO₂, eV": {"over_valence": 3.99, "under_conduction": 1.2}, "at the fixed atoms of charge −2": {"vertical_level_eV": 0.71, "relaxation_energy_eV": 0.12}, "at the fixed atoms of charge −3": {"vertical_level_eV": 0.5, "relaxation_energy_eV": 0.09}, "eV in a cell of twice the area": 0.56}}, {"charges": "−3/−4", "eV": {"HSE06": 0.74, "HISS": 0.98, "TASK": 0.73, "r²SCAN": 0.55}, "against Ge": {"over the conduction edge": ["HSE06", "HISS", "TASK", "r²SCAN"]}, "in_HSE06": {"both_charges_can_be_the_lowest": true, "from the edges of Ge, eV": {"over_valence": 0.74, "under_conduction": -0.07}, "from the edges of amorphous GeO₂, eV": {"over_valence": 4.14, "under_conduction": 1.04}, "at the fixed atoms of charge −3": {"vertical_level_eV": 0.88, "relaxation_energy_eV": 0.14}, "at the fixed atoms of charge −4": {"vertical_level_eV": 0.67, "relaxation_energy_eV": 0.07}, "eV in a cell of twice the area": 0.69}}], "U = E(q+1) + E(q−1) − 2E(q), in eV, by q": {"+1": {"r²SCAN": 0.16}, "0": {"HSE06": 0.35, "HISS": 0.21, "TASK": 0.31, "r²SCAN": 0.29}, "−1": {"HSE06": 0.17, "HISS": 0.34, "TASK": 0.27, "r²SCAN": 0.15}, "−2": {"HSE06": 0.4, "HISS": 0.32, "TASK": 0.37, "r²SCAN": 0.37}, "−3": {"HSE06": 0.15, "HISS": 0.2, "TASK": 0.2, "r²SCAN": 0.17}}, "charge_states": [{"charge": "+1", "formation_energy_eV": {"HSE06": 3.58, "HISS": 4.01, "r²SCAN": 3.51}, "in_HSE06": {"net_spin_moment_mu_B": 1, "atoms": [{"atom": "Ge28", "bonds_angstrom": {"Ge36": 2.519, "Ge20": 2.528, "Ge33": 2.562}, "bond_angles_degrees": [97.4, 98.7, 102.0], "iao_charge": -0.05, "iao_charge_in_the_clean_stack": -0.01}, {"atom": "Ge39", "bonds_angstrom": {"Ge40": 2.478, "Ge30": 2.478, "Ge55": 2.484}, "bond_angles_degrees": [105.7, 107.6, 107.8], "iao_charge": -0.03, "iao_charge_in_the_clean_stack": 0.0}, {"atom": "Ge45", "bonds_angstrom": {"Ge44": 2.451, "Ge35": 2.453, "Ge56": 2.471}, "bond_angles_degrees": [106.3, 108.2, 109.0], "iao_charge": 0.02, "iao_charge_in_the_clean_stack": 0.0}, {"atom": "Ge60", "bonds_angstrom": {"Ge59": 2.458, "Ge58": 2.477, "Ge68": 2.538}, "bond_angles_degrees": [106.2, 108.3, 110.8], "iao_charge": 0.07, "iao_charge_in_the_clean_stack": 0.0}], "distances_across_the_defect_angstrom": {"Ge28–Ge60": 3.37, "Ge28–Ge45": 3.48, "Ge28–Ge39": 3.51, "Ge39–Ge45": 3.87, "Ge45–Ge60": 3.9, "Ge39–Ge60": 3.92}, "largest_move_of_a_host_atom_angstrom": {"within 5 Å": 0.46, "beyond": 0.2}, "hirshfeld_spins": {"Ge39": 0.39}, "hyperfine_couplings_MHz": [{"atom": "Ge39", "isotope": "Ge-73", "isotropic": -162.5, "principal_values": [-201.4, -143.6, -142.5]}, {"atom": "Ge28", "isotope": "Ge-73", "isotropic": -24.9, "principal_values": [-26.5, -24.9, -23.4]}, {"atom": "Ge60", "isotope": "Ge-73", "isotropic": -16.9, "principal_values": [-21.1, -15.0, -14.5]}, {"atom": "Ge31", "isotope": "Ge-73", "isotropic": -12.5, "principal_values": [-16.6, -10.6, -10.3]}], "localised_orbitals": [{"eV": -0.67, "spin": "up", "filling": 1.0, "share_on_the_near_atoms": 0.54, "largest_shares": {"Ge39": 0.23, "Ge28": 0.04, "Ge30": 0.04, "Ge38": 0.04}}, {"eV": -0.09, "spin": "up", "filling": 0.0, "share_on_the_near_atoms": 0.59, "largest_shares": {"Ge60": 0.24, "Ge28": 0.1, "Ge68": 0.05, "Ge20": 0.05}}, {"eV": -0.06, "spin": "down", "filling": 0.0, "share_on_the_near_atoms": 0.55, "largest_shares": {"Ge60": 0.18, "Ge45": 0.08, "Ge39": 0.06, "Ge58": 0.04}}, {"eV": 0.0, "spin": "down", "filling": 0.0, "share_on_the_near_atoms": 0.56, "largest_shares": {"Ge28": 0.14, "Ge60": 0.09, "Ge45": 0.06, "Ge39": 0.04}}], "included_correction_for_periodic_images_eV": 0.02, "near_atoms_angstrom": {"Ge28": [1.2, 0.04, -1.58], "Ge60": [1.45, 0.02, 1.78], "Ge39": [-1.34, -1.92, -0.18], "Ge45": [-1.33, 1.95, -0.15], "Ge20": [-0.04, 0.0, -3.78], "Ge68": [0.0, -0.01, 3.86], "Ge56": [-2.8, 1.96, 1.83], "Ge55": [-2.8, -1.98, 1.83], "Ge33": [2.74, -1.96, -2.03], "Ge36": [2.73, 1.99, -2.04], "Ge59": [2.85, 2.04, 1.84], "Ge58": [2.85, -2.02, 1.87], "Ge40": [-0.02, -4.01, -0.11], "Ge44": [-0.01, 4.02, -0.14], "Ge35": [-2.81, 1.96, -2.11], "Ge30": [-2.8, -2.02, -2.17], "Ge66": [-1.43, -2.01, 3.86]}}, "change of HSE06's formation energy in a cell of twice the area, eV": 0.09}, {"charge": "0", "formation_energy_eV": {"HSE06": 3.25, "HISS": 3.92, "r²SCAN": 3.08}, "in_HSE06": {"net_spin_moment_mu_B": 0, "atoms": [{"atom": "Ge28", "bonds_angstrom": {"Ge20": 2.46, "Ge33": 2.514, "Ge36": 2.649}, "bond_angles_degrees": [96.8, 98.0, 103.7], "iao_charge": 0.01, "iao_charge_in_the_clean_stack": -0.01}, {"atom": "Ge39", "bonds_angstrom": {"Ge30": 2.491, "Ge40": 2.492, "Ge55": 2.62}, "bond_angles_degrees": [98.8, 100.9, 105.7], "iao_charge": -0.01, "iao_charge_in_the_clean_stack": 0.0}, {"atom": "Ge45", "bonds_angstrom": {"Ge56": 2.46, "Ge44": 2.466, "Ge35": 2.541}, "bond_angles_degrees": [101.6, 103.2, 107.1], "iao_charge": -0.01, "iao_charge_in_the_clean_stack": 0.0}, {"atom": "Ge60", "bonds_angstrom": {"Ge59": 2.461, "Ge68": 2.499, "Ge58": 2.57}, "bond_angles_degrees": [100.5, 101.0, 106.1], "iao_charge": -0.07, "iao_charge_in_the_clean_stack": 0.0}], "distances_across_the_defect_angstrom": {"Ge28–Ge39": 2.9, "Ge45–Ge60": 3.32, "Ge28–Ge60": 3.5, "Ge28–Ge45": 3.56, "Ge39–Ge45": 3.66, "Ge39–Ge60": 3.7}, "largest_move_of_a_host_atom_angstrom": {"within 5 Å": 0.56, "beyond": 0.21}, "localised_orbitals": [{"eV": -0.56, "spin": "both", "filling": 1.0, "share_on_the_near_atoms": 0.46, "largest_shares": {"Ge60": 0.13, "Ge39": 0.07, "Ge68": 0.04, "Ge59": 0.04}}, {"eV": 0.17, "spin": "both", "filling": 0.0, "share_on_the_near_atoms": 0.55, "largest_shares": {"Ge45": 0.09, "Ge60": 0.08, "Ge28": 0.08, "Ge39": 0.06}}, {"eV": 0.32, "spin": "both", "filling": 0.0, "share_on_the_near_atoms": 0.57, "largest_shares": {"Ge45": 0.1, "Ge28": 0.09, "Ge39": 0.09, "Ge60": 0.04}}], "included_correction_for_periodic_images_eV": 0.0, "near_atoms_angstrom": {"Ge28": [1.01, -0.3, -1.72], "Ge60": [1.17, 0.23, 1.73], "Ge39": [-1.1, -1.77, -0.39], "Ge45": [-1.19, 1.86, 0.06], "Ge55": [-2.64, -1.84, 1.72], "Ge36": [2.59, 1.82, -1.95], "Ge58": [2.71, -1.83, 1.84], "Ge35": [-2.71, 1.89, -1.98], "Ge20": [-0.07, -0.09, -3.92], "Ge56": [-2.81, 2.03, 1.9], "Ge68": [0.05, 0.08, 3.96], "Ge59": [2.82, 2.05, 1.92], "Ge40": [-0.01, -4.0, -0.14], "Ge44": [-0.02, 4.02, -0.08], "Ge33": [2.75, -2.08, -2.08], "Ge30": [-2.78, -2.05, -2.21], "Ge66": [-1.39, -1.91, 3.85]}}, "change of HSE06's formation energy in a cell of twice the area, eV": 0.1, "higher_forms_without_the_electronic_search": {"HSE06": [{"eV_higher": 0.05, "net_spin_moment_mu_B": 0}, {"eV_higher": 0.05, "net_spin_moment_mu_B": 2}], "r²SCAN": [{"eV_higher": 0.02, "net_spin_moment_mu_B": 2}, {"eV_higher": 0.06, "net_spin_moment_mu_B": 0}]}}, {"charge": "−1", "formation_energy_eV": {"HSE06": 3.26, "HISS": 4.05, "r²SCAN": 2.93}, "in_HSE06": {"net_spin_moment_mu_B": 1, "atoms": [{"atom": "Ge28", "bonds_angstrom": {"Ge20": 2.482, "Ge36": 2.519, "Ge33": 2.649}, "bond_angles_degrees": [95.8, 96.9, 100.7], "iao_charge": -0.03, "iao_charge_in_the_clean_stack": -0.01}, {"atom": "Ge39", "bonds_angstrom": {"Ge40": 2.499, "Ge55": 2.51, "Ge30": 2.549}, "bond_angles_degrees": [97.9, 98.4, 98.7], "iao_charge": -0.16, "iao_charge_in_the_clean_stack": 0.0}, {"atom": "Ge45", "bonds_angstrom": {"Ge44": 2.473, "Ge35": 2.482, "Ge56": 2.575}, "bond_angles_degrees": [98.3, 100.8, 105.4], "iao_charge": 0.01, "iao_charge_in_the_clean_stack": 0.0}, {"atom": "Ge60", "bonds_angstrom": {"Ge58": 2.468, "Ge68": 2.484, "Ge59": 2.49}, "bond_angles_degrees": [106.2, 107.4, 108.2], "iao_charge": -0.03, "iao_charge_in_the_clean_stack": 0.0}], "distances_across_the_defect_angstrom": {"Ge28–Ge45": 2.93, "Ge28–Ge39": 3.24, "Ge39–Ge45": 3.47, "Ge39–Ge60": 3.52, "Ge28–Ge60": 3.54, "Ge45–Ge60": 3.73}, "largest_move_of_a_host_atom_angstrom": {"within 5 Å": 0.57, "beyond": 0.19}, "hirshfeld_spins": {"Ge60": 0.36}, "hyperfine_couplings_MHz": [{"atom": "Ge60", "isotope": "Ge-73", "isotropic": -175.0, "principal_values": [-211.8, -156.9, -156.3]}, {"atom": "Ge39", "isotope": "Ge-73", "isotropic": -57.4, "principal_values": [-60.2, -56.9, -55.1]}, {"atom": "Ge28", "isotope": "Ge-73", "isotropic": -27.0, "principal_values": [-29.1, -26.3, -25.6]}, {"atom": "Ge70", "isotope": "Ge-73", "isotropic": -16.6, "principal_values": [-20.9, -14.6, -14.3]}], "localised_orbitals": [{"eV": -0.29, "spin": "up", "filling": 1.0, "share_on_the_near_atoms": 0.47, "largest_shares": {"Ge60": 0.08, "Ge28": 0.07, "Ge39": 0.06, "Ge36": 0.04}}, {"eV": -0.22, "spin": "down", "filling": 1.0, "share_on_the_near_atoms": 0.56, "largest_shares": {"Ge39": 0.18, "Ge28": 0.06, "Ge36": 0.05, "Ge55": 0.05}}, {"eV": -0.21, "spin": "up", "filling": 1.0, "share_on_the_near_atoms": 0.59, "largest_shares": {"Ge39": 0.17, "Ge60": 0.13, "Ge30": 0.06, "Ge59": 0.04}}, {"eV": 0.46, "spin": "down", "filling": 0.0, "share_on_the_near_atoms": 0.58, "largest_shares": {"Ge60": 0.24, "Ge28": 0.05, "Ge68": 0.05, "Ge59": 0.04}}, {"eV": 0.55, "spin": "up", "filling": 0.0, "share_on_the_near_atoms": 0.53, "largest_shares": {"Ge45": 0.13, "Ge28": 0.11, "Ge33": 0.07, "Ge56": 0.05}}, {"eV": 0.58, "spin": "down", "filling": 0.0, "share_on_the_near_atoms": 0.54, "largest_shares": {"Ge45": 0.12, "Ge28": 0.09, "Ge60": 0.06, "Ge33": 0.06}}], "included_correction_for_periodic_images_eV": 0.05, "near_atoms_angstrom": {"Ge28": [1.0, 0.22, -1.64], "Ge39": [-1.12, -1.68, -0.09], "Ge45": [-1.09, 1.78, -0.31], "Ge60": [1.32, -0.07, 1.86], "Ge56": [-2.67, 1.86, 1.72], "Ge33": [2.63, -1.85, -1.96], "Ge55": [-2.75, -2.04, 1.78], "Ge59": [2.79, 1.94, 1.85], "Ge20": [-0.07, 0.05, -3.88], "Ge30": [-2.73, -2.0, -2.05], "Ge36": [2.7, 2.02, -2.08], "Ge40": [-0.09, -3.96, -0.08], "Ge58": [2.82, -2.02, 1.93], "Ge68": [0.02, -0.06, 3.98], "Ge44": [-0.03, 4.0, -0.16], "Ge35": [-2.79, 1.97, -2.1], "Ge66": [-1.44, -2.04, 3.87]}}, "change of HSE06's formation energy in a cell of twice the area, eV": 0.09, "higher_forms_without_the_electronic_search": {"HSE06": [{"eV_higher": 0.06, "net_spin_moment_mu_B": 1}]}}, {"charge": "−2", "formation_energy_eV": {"HSE06": 3.44, "HISS": 4.52, "r²SCAN": 2.94}, "in_HSE06": {"net_spin_moment_mu_B": 0, "atoms": [{"atom": "Ge28", "bonds_angstrom": {"Ge20": 2.476, "Ge36": 2.56, "Ge33": 2.644}, "bond_angles_degrees": [94.4, 96.3, 99.1], "iao_charge": -0.02, "iao_charge_in_the_clean_stack": -0.01}, {"atom": "Ge39", "bonds_angstrom": {"Ge40": 2.497, "Ge30": 2.535, "Ge55": 2.541}, "bond_angles_degrees": [96.8, 98.1, 99.9], "iao_charge": -0.13, "iao_charge_in_the_clean_stack": 0.0}, {"atom": "Ge45", "bonds_angstrom": {"Ge44": 2.474, "Ge35": 2.506, "Ge56": 2.571}, "bond_angles_degrees": [97.3, 100.5, 104.4], "iao_charge": 0.01, "iao_charge_in_the_clean_stack": 0.0}, {"atom": "Ge60", "bonds_angstrom": {"Ge68": 2.497, "Ge59": 2.513, "Ge58": 2.523}, "bond_angles_degrees": [97.5, 99.7, 102.0], "iao_charge": -0.15, "iao_charge_in_the_clean_stack": 0.0}], "distances_across_the_defect_angstrom": {"Ge28–Ge45": 2.91, "Ge28–Ge39": 3.08, "Ge28–Ge60": 3.34, "Ge39–Ge60": 3.36, "Ge45–Ge60": 3.4, "Ge39–Ge45": 3.44}, "largest_move_of_a_host_atom_angstrom": {"within 5 Å": 0.61, "beyond": 0.18}, "localised_orbitals": [{"eV": -0.03, "spin": "both", "filling": 1.0, "share_on_the_near_atoms": 0.54, "largest_shares": {"Ge39": 0.13, "Ge60": 0.06, "Ge28": 0.05, "Ge36": 0.05}}, {"eV": 0.01, "spin": "both", "filling": 1.0, "share_on_the_near_atoms": 0.56, "largest_shares": {"Ge60": 0.16, "Ge39": 0.08, "Ge28": 0.05, "Ge59": 0.04}}, {"eV": 0.72, "spin": "both", "filling": 0.0, "share_on_the_near_atoms": 0.52, "largest_shares": {"Ge45": 0.12, "Ge28": 0.1, "Ge33": 0.07, "Ge56": 0.04}}], "included_correction_for_periodic_images_eV": 0.18, "near_atoms_angstrom": {"Ge28": [0.92, 0.13, -1.63], "Ge39": [-1.1, -1.68, -0.18], "Ge60": [1.11, 0.01, 1.7], "Ge45": [-1.05, 1.75, -0.25], "Ge56": [-2.67, 1.88, 1.74], "Ge33": [2.63, -1.87, -1.97], "Ge55": [-2.71, -1.99, 1.76], "Ge59": [2.77, 1.89, 1.89], "Ge58": [2.75, -1.9, 1.93], "Ge36": [2.67, 1.95, -2.04], "Ge20": [-0.07, 0.02, -3.9], "Ge40": [-0.08, -3.96, -0.09], "Ge35": [-2.77, 1.95, -2.07], "Ge68": [0.1, -0.03, 3.98], "Ge30": [-2.75, -2.02, -2.08], "Ge44": [-0.02, 4.0, -0.14], "Ge66": [-1.4, -1.98, 3.87]}}, "change of HSE06's formation energy in a cell of twice the area, eV": 0.11}, {"charge": "−3", "formation_energy_eV": {"HSE06": 4.02, "HISS": 5.3, "r²SCAN": 3.32}, "in_HSE06": {"net_spin_moment_mu_B": 1, "atoms": [{"atom": "Ge28", "bonds_angstrom": {"Ge20": 2.499, "Ge36": 2.538, "Ge33": 2.58}, "bond_angles_degrees": [95.2, 96.3, 96.7], "iao_charge": -0.08, "iao_charge_in_the_clean_stack": -0.01}, {"atom": "Ge39", "bonds_angstrom": {"Ge40": 2.521, "Ge55": 2.537, "Ge30": 2.543}, "bond_angles_degrees": [96.1, 97.3, 97.5], "iao_charge": -0.12, "iao_charge_in_the_clean_stack": 0.0}, {"atom": "Ge45", "bonds_angstrom": {"Ge44": 2.5, "Ge35": 2.506, "Ge56": 2.535}, "bond_angles_degrees": [97.8, 100.1, 101.1], "iao_charge": -0.05, "iao_charge_in_the_clean_stack": 0.0}, {"atom": "Ge60", "bonds_angstrom": {"Ge59": 2.52, "Ge68": 2.522, "Ge58": 2.526}, "bond_angles_degrees": [97.3, 98.9, 100.6], "iao_charge": -0.12, "iao_charge_in_the_clean_stack": 0.0}], "distances_across_the_defect_angstrom": {"Ge28–Ge45": 3.07, "Ge28–Ge39": 3.09, "Ge28–Ge60": 3.21, "Ge39–Ge60": 3.26, "Ge39–Ge45": 3.3, "Ge45–Ge60": 3.32}, "largest_move_of_a_host_atom_angstrom": {"within 5 Å": 0.54, "beyond": 0.24}, "hirshfeld_spins": {"Ge45": 0.17, "Ge28": 0.08, "Ge33": 0.07, "Ge56": 0.05}, "hyperfine_couplings_MHz": [{"atom": "Ge45", "isotope": "Ge-73", "isotropic": -174.5, "principal_values": [-189.8, -167.4, -166.3]}, {"atom": "Ge28", "isotope": "Ge-73", "isotropic": -109.0, "principal_values": [-114.3, -107.5, -105.1]}, {"atom": "Ge33", "isotope": "Ge-73", "isotropic": -40.3, "principal_values": [-47.6, -37.0, -36.2]}, {"atom": "Ge56", "isotope": "Ge-73", "isotropic": -14.2, "principal_values": [-19.1, -12.2, -11.4]}], "localised_orbitals": [{"eV": 0.21, "spin": "down", "filling": 1.0, "share_on_the_near_atoms": 0.59, "largest_shares": {"Ge39": 0.17, "Ge60": 0.09, "Ge30": 0.05, "Ge59": 0.04}}, {"eV": 0.21, "spin": "up", "filling": 1.0, "share_on_the_near_atoms": 0.54, "largest_shares": {"Ge60": 0.15, "Ge28": 0.08, "Ge68": 0.06, "Ge20": 0.04}}, {"eV": 0.27, "spin": "down", "filling": 1.0, "share_on_the_near_atoms": 0.55, "largest_shares": {"Ge60": 0.12, "Ge28": 0.1, "Ge68": 0.05, "Ge39": 0.04}}, {"eV": 0.52, "spin": "up", "filling": 1.0, "share_on_the_near_atoms": 0.47, "largest_shares": {"Ge45": 0.11, "Ge28": 0.07, "Ge33": 0.05, "Ge56": 0.04}}, {"eV": 0.9, "spin": "down", "filling": 0.0, "share_on_the_near_atoms": 0.51, "largest_shares": {"Ge45": 0.14, "Ge28": 0.07, "Ge33": 0.06, "Ge56": 0.04}}], "included_correction_for_periodic_images_eV": 0.38, "near_atoms_angstrom": {"Ge28": [1.05, 0.07, -1.59], "Ge39": [-1.12, -1.6, -0.15], "Ge60": [1.1, 0.01, 1.62], "Ge45": [-1.12, 1.7, -0.16], "Ge56": [-2.75, 1.94, 1.77], "Ge55": [-2.75, -1.99, 1.76], "Ge59": [2.75, 1.9, 1.87], "Ge58": [2.75, -1.89, 1.91], "Ge20": [-0.01, 0.01, -3.85], "Ge33": [2.68, -1.88, -2.04], "Ge40": [-0.1, -3.91, -0.1], "Ge36": [2.7, 1.94, -2.08], "Ge68": [0.08, -0.02, 3.93], "Ge35": [-2.78, 1.96, -2.03], "Ge44": [-0.07, 3.96, -0.13], "Ge30": [-2.74, -2.01, -2.06], "Ge66": [-1.43, -1.97, 3.86]}}, "change of HSE06's formation energy in a cell of twice the area, eV": 0.09}, {"charge": "−4", "formation_energy_eV": {"HSE06": 4.76, "HISS": 6.29, "r²SCAN": 3.87}, "in_HSE06": {"net_spin_moment_mu_B": 0, "atoms": [{"atom": "Ge28", "bonds_angstrom": {"Ge20": 2.517, "Ge33": 2.526, "Ge36": 2.533}, "bond_angles_degrees": [95.0, 95.4, 98.0], "iao_charge": -0.1, "iao_charge_in_the_clean_stack": -0.01}, {"atom": "Ge39", "bonds_angstrom": {"Ge40": 2.538, "Ge55": 2.544, "Ge30": 2.552}, "bond_angles_degrees": [95.3, 95.9, 96.6], "iao_charge": -0.1, "iao_charge_in_the_clean_stack": 0.0}, {"atom": "Ge45", "bonds_angstrom": {"Ge35": 2.518, "Ge56": 2.525, "Ge44": 2.539}, "bond_angles_degrees": [95.5, 96.4, 97.0], "iao_charge": -0.12, "iao_charge_in_the_clean_stack": 0.0}, {"atom": "Ge60", "bonds_angstrom": {"Ge58": 2.513, "Ge59": 2.524, "Ge68": 2.547}, "bond_angles_degrees": [97.7, 98.5, 98.9], "iao_charge": -0.1, "iao_charge_in_the_clean_stack": 0.0}], "distances_across_the_defect_angstrom": {"Ge28–Ge39": 3.08, "Ge28–Ge60": 3.11, "Ge39–Ge45": 3.13, "Ge28–Ge45": 3.14, "Ge39–Ge60": 3.2, "Ge45–Ge60": 3.24}, "largest_move_of_a_host_atom_angstrom": {"within 5 Å": 0.55, "beyond": 0.3}, "localised_orbitals": [{"eV": 0.37, "spin": "both", "filling": 1.0, "share_on_the_near_atoms": 0.59, "largest_shares": {"Ge39": 0.18, "Ge60": 0.07, "Ge30": 0.06, "Ge40": 0.04}}, {"eV": 0.46, "spin": "both", "filling": 1.0, "share_on_the_near_atoms": 0.54, "largest_shares": {"Ge28": 0.12, "Ge60": 0.12, "Ge68": 0.06, "Ge20": 0.04}}, {"eV": 0.71, "spin": "both", "filling": 1.0, "share_on_the_near_atoms": 0.47, "largest_shares": {"Ge45": 0.12, "Ge28": 0.05, "Ge33": 0.04, "Ge56": 0.04}}], "included_correction_for_periodic_images_eV": 0.66, "near_atoms_angstrom": {"Ge39": [-1.11, -1.55, -0.14], "Ge60": [1.13, -0.02, 1.56], "Ge28": [1.15, -0.01, -1.55], "Ge45": [-1.14, 1.58, -0.11], "Ge20": [0.02, 0.0, -3.81], "Ge59": [2.74, 1.89, 1.85], "Ge55": [-2.76, -1.97, 1.75], "Ge56": [-2.79, 1.98, 1.75], "Ge58": [2.76, -1.9, 1.9], "Ge68": [0.08, -0.01, 3.88], "Ge40": [-0.11, -3.88, -0.1], "Ge36": [2.71, 1.92, -2.08], "Ge44": [-0.12, 3.91, -0.13], "Ge33": [2.73, -1.9, -2.09], "Ge35": [-2.78, 1.98, -1.98], "Ge30": [-2.74, -2.0, -2.05], "Ge66": [-1.43, -1.97, 3.85]}}, "change of HSE06's formation energy in a cell of twice the area, eV": 0.03, "higher_forms_without_the_electronic_search": {"r²SCAN": [{"eV_higher": 1.16, "net_spin_moment_mu_B": 0}, {"eV_higher": 1.42, "net_spin_moment_mu_B": 0}]}}], "HSE06's levels beyond that range, without the electronic search, eV": {"+2/+1": -0.45}, "charges_tried_and_not_held": {"r²SCAN": {"+4": "a hole lay in the stack's own filled states, wholly or in part", "+3": "a hole lay in the stack's own filled states, wholly or in part"}}, "agreement_of_the_functionals": {"formation_energies_of_one_sign": "6 of 6"}, "run_times": ["r²SCAN relaxation in our DFT code (202 atoms): 109 s on 16 vCPUs (AMD EPYC).", "search of the defect's forms with the learned potential PET-MAD, 2 runs (201 atoms): 114 to 187 s each on 16 vCPUs (AMD EPYC, Intel Xeon).", "r²SCAN single point with a search for lower states in our DFT code (202 atoms): 102 s on 32 vCPUs (AMD EPYC).", "r²SCAN rough single points on the proposed forms in our DFT code, 4 runs (201 atoms): 210 to 394 s each on 16 vCPUs (AMD EPYC 9755, Intel Xeon 6975P-C, Intel Xeon Platinum 8375C).", "r²SCAN relaxation in our DFT code, 47 runs (201 to 202 atoms): 12 to 35 s each on one H100.", "relaxations with a learned potential, and not DFT, 14 runs (201 atoms): 5 to 17 s each on one shared H100.", "r²SCAN single point with a search for lower states in our DFT code, 7 runs (201 atoms): 13 to 18 s each on one H100.", "HSE06 relaxation in our DFT code (202 atoms): 318 s on 32 vCPUs (AMD EPYC).", "HSE06 single point with a search for lower states in our DFT code (202 atoms): 50 s on one H200.", "HSE06 relaxation in our DFT code, 16 runs (201 to 403 atoms): 19 to 207 s each on one H100.", "HSE06 single point with a search for lower states in our DFT code, 16 runs (201 atoms): 46 to 133 s each on one H100.", "HISS single point with a search for lower states in our DFT code, 6 runs (201 atoms): 60 to 68 s each on one H100.", "HISS single point with a search for lower states in our DFT code (202 atoms): 68 s on one H200.", "TASK single point with a search for lower states in our DFT code, 6 runs (201 atoms): 13 to 19 s each on one H100.", "TASK single point with a search for lower states in our DFT code (202 atoms): 105 s on 32 vCPUs (AMD EPYC).", "HSE06 relaxation in our DFT code (404 atoms): 1,584 s on 60 vCPUs (AMD EPYC)."]}